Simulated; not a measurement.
{"formula": "NaGaBr4", "space_group": "Pnma", "property": "relaxed structure and formation energy", "method": {"name": "r²SCAN+rVV10", "program": "dft", "known_error": "On compounds with a large volume per atom in our tests, it missed measured formation enthalpies by 0.06 eV per atom and volumes by 1.7% on average. Its competing phases and elements may have used any of our builds. Put on one zero, their energies agreed within 0.13 meV per atom in nine of ten, but about one magnetic run in fifty ended in another state."}, "notes": ["A learned potential took the relaxation's first steps, and DFT finished it. No distortion of lower symmetry was looked for, except any that an order of spins or orbitals brings, so the crystal may be unstable against one.", "The hull is built from a list of measured and predicted phases of these elements, in the same method. Most of those were relaxed by a learned potential and then loosely by DFT, which in a few left the potential's cell as it was.", "A label such as Br1 counts that element's sites, in the structure's order.", "The formation energy is relative to bcc Na, α-Ga and solid Br₂.", "The gap of a halide in r²SCAN+rVV10 is typically 25 to 35% too narrow, by our tests."], "caution": "Some of these results are doubtful; see the notes after them.", "structure": {"cell": {"a": 13.708, "b": 7.376, "c": 7.336}, "sites": [["Na", "4c", 0.153, 0.25, 0.0503], ["Ga", "4c", 0.3992, 0.25, 0.2972], ["Br", "4c", 0.037, 0.25, 0.3854], ["Br", "4c", 0.4476, 0.25, 0.6034], ["Br", "8d", 0.2008, 0.4987, 0.7346]], "relaxed_in": "r²SCAN+rVV10", "before_relaxation": {"source": "a calculated one from the Materials Project", "space_group": "Pnma", "cell": {"a": 13.819, "b": 7.523, "c": 7.543}, "sites": [["Na", "4c", 0.154, 0.25, 0.0497], ["Ga", "4c", 0.3996, 0.25, 0.3], ["Br", "4c", 0.0371, 0.25, 0.3766], ["Br", "4c", 0.4476, 0.25, 0.5979], ["Br", "8d", 0.1999, 0.5031, 0.7392]]}}, "values": {"formation_energy_eV_per_atom": -1.247, "energy_above_hull_meV_per_atom": 0, "cohesive_energy_eV_per_atom": 2.93, "band_gap_eV": 4.04, "gap_is_direct": true, "least_direct_gap_eV": 4.04, "density_g_per_cm3": 3.69, "volume_Å3_per_atom": 30.9, "magnetic_order": "none", "dimensions_of_bonding": 3, "is_polar": false, "nearest_neighbours_Å": {"Ga–Br": 2.32, "Na–Br": 2.93}, "neighbours": {"Na": "6 Br (1 at 2.93, 3 at 3.03 and 2 at 3.05 Å) [NaBr₆ trigonal prism]", "Ga": "4 Br (1 at 2.32, 1 at 2.34 and 2 at 2.35 Å) [GaBr₄ tetrahedron, angles 104 to 111°]", "Br1": "1 Ga at 2.32 Å and 1 Na at 2.93 Å", "Br2": "1 Ga at 2.34 Å and 1 Na at 3.03 Å", "Br3": "1 Ga at 2.35 Å and 2 Na at 3.03 and 3.05 Å"}, "shortest_distances_of_other_pairs_Å": {"Na–Ga": 3.65}, "lowest_mixture_of_other_formulas": [{"formula": "GaBr3", "space_group": "P2_1/c", "share_of_atoms": 0.667, "formation_energy_eV_per_atom": -0.912, "structure_is_from": "the Materials Project"}, {"formula": "NaBr", "space_group": "Fm-3m", "share_of_atoms": 0.333, "formation_energy_eV_per_atom": -1.8, "structure_is_from": "the Materials Project"}], "energy_above_that_mixture_meV_per_atom": -40}, "notes_on_the_results": {"notes": ["Through its 6 Br, Na shares edges with 2 Ga, and corners with 4 Na (Na–Br–Na 148°) and 2 Ga. Through its 4 Br, Ga shares edges with 2 Na, and corners with 2 Na.", "Another structure of this formula, one built by analogy with a form of LiGaBr₄, in space group P2_1/c, is level with the crystal, and has nearly the same volume.", "The relaxed crystal is itself among the listed phases, one from the Materials Project, and the Materials Project or the COD lists a sample in its space group.", "No moments survive from a start with parallel spins.", "The band gap is direct, at Γ."]}, "run_times": {"relaxation_and_ground_state": ["r²SCAN+rVV10 single point, 2 runs (24 atoms): 11 s (75 k-points) and 13 s (18 k-points, spin-polarised) on 16 vCPUs (AMD EPYC).", "r²SCAN+rVV10 relaxation (24 atoms, 18 k-points, 5 steps): 14 s on 16 vCPUs (AMD EPYC).", "r²SCAN+rVV10 single point with band energies, 2 runs (24 atoms, 18 k-points): 6 s (bands at 4 k-points) and 11 s (bands at 22 k-points) on 16 vCPUs (AMD EPYC).", "Together these used 15 vCPU-minutes."]}}